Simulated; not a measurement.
{"formula": "InAs", "space_group": "Fm-3m", "property": "surface energy and work function", "of": {"face": "(1 1 0)", "termination": "half a plane of InAs, with InAs at 2.01 Å beneath it as cut"}, "method": {"name": "r²SCAN on a slab", "program": "dft", "known_error": "In our r²SCAN tests, work functions were 0.2 eV too low on average and up to 0.7 (37 faces of 16 crystals), and five elements' mean surface energies within 21% of measurement; compounds' are untested."}, "notes": ["The surface stress is rough: in our test on one face of a metal, it went from 0.8 to 1.9 N/m with the mesh and the thickness.", "The cut leaves half of one plane on each side, and a face that ends in a whole plane can have very different values.", "The cut breaks 17.5 In–As (2.84 Å) bonds per nm², for the two new faces together.", "The slab is bare and stoichiometric. A learned potential (PET-OMat) chose its cut and starting positions, from which r²SCAN relaxed it. A reconstruction may have been missed, and no other thickness was tried.", "The remaining notes are on the crystal's structure and ground state.", "A real form can lie above another if it is made at high pressure or temperature. DFT can also misrank two forms, as r²SCAN puts rutile above anatase, and hcp Co above bcc."], "structure": {"cell": {"a": 5.685}, "sites": [["In", "4a", 0, 0, 0], ["As", "4b", 0.5, 0.5, 0.5]], "relaxed_in": "r²SCAN", "starting_structure": "a calculated one from the Materials Project", "slab": {"atoms": 32, "thickness_A": 16.1, "surface_cell": {"a": 5.68, "b": 8.04, "gamma": 90.0}}}, "values": {"surface_energy_J_per_m2": 0.53, "work_function_eV": 4.51, "tensile_surface_stress_averaged_over_directions_N_per_m": 0.3, "outer_atoms_move_out_from_slab_middle_A": {"As": -0.05, "In": -0.27}}, "measured": ["Measured on InAs (F-43m): surface energy 0.43 J/m² (single crystal, (110) face, indentation).", "Measured on InAs (F-43m): work function 4.9 eV (single crystal, (110) face, cleaved facet).", "Measured on InAs (F-43m): work function 4.9 eV (single crystal, (110) face, n-type)."], "ground_state": {"method": "r²SCAN", "program": "dft", "energy_above_hull_meV_per_atom": 241, "magnetic_order": "none"}, "notes_on_the_results": {"notes": ["Another cut of this face gives 0.59 J/m².", "The remaining notes are on the crystal's structure and ground state.", "The crystal lies 241 meV per atom above another structure of this formula, a measured one (COD 1537448) in space group F-43m."]}, "run_times": {"this_property": ["The learned potential PET-OMat, first guess at the structure, which DFT may not use (2 atoms): 12 s on 4 vCPUs (AMD EPYC).", "The learned potential PET-OMat, screening and relaxations of candidate slabs, 3 runs (at most 112 atoms): from 45 s (1 face) to 84 s (7 faces) on 16 vCPUs (AMD EPYC), summing to 3.0 min.", "r²SCAN relaxation in a fixed cell, 2 runs (cell with vacuum): 12 s (10 atoms, 81 k-points, 4 steps) and 2.0 min (32 atoms, 35 k-points, 5 steps) on 4 vCPUs (Intel Xeon 6975P-C).", "r²SCAN relaxation in a fixed cell, 2 runs (cell with vacuum, 5 steps): 16 s (16 atoms, 63 k-points) and 24 s (20 atoms, 54 k-points) on 16 vCPUs (AMD EPYC).", "r²SCAN single point, 6 runs: from 18 s (10 atoms, 196 k-points, cell with vacuum) to 3.4 min (32 atoms, 70 k-points, cell with vacuum) on 4 vCPUs, summing to 7.4 min.", "r²SCAN single point, 2 runs (cell with vacuum): 15 s (16 atoms, 140 k-points) and 42 s (20 atoms, 112 k-points) on 16 vCPUs.", "Together these used 1.9 vCPU-hours.", "These runs were for 4 cuts of its faces together."]}}